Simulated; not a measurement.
{"formula": "BPO4", "space_group": "I-4", "property": "the electronic and static permittivities, Born charges and optical vibrations at Γ", "method": {"name": "the dielectric response, starting from the crystal as relaxed in r²SCAN", "program": "our DFT code", "run_in": "r²SCAN", "as_run": ["Our DFT code calculated the response to a field and the vibrations at Γ by perturbation theory in r²SCAN, for the relaxed crystal."], "by_quantity": ["birefringence: r²SCAN, of the electrons alone, at long wavelengths; in size", "refractive index: r²SCAN, of the electrons alone, at long wavelengths"], "in_general": "Perturbation theory gives the electronic permittivity and, except in most magnets, the Born charges. Where it can't take the ground state's functional, another stands in. Harmonic vibrations give the ions' part. Against measurements, r²SCAN's electronic permittivity was typically 5% off (HSE06's 2%), at worst 31% high or 66% low, and the top frequency 3%. Across 120 crystals, r²SCAN's static permittivity was typically 4% off below 20, and 21% above. Our DFT code gives the electrons' response and force constants. A repeat uses VASP. Our own scripts take slopes where runs give only forces or Berry phases, impose symmetry and sum rules, find the modes, and apply Gonze and Lee's formulas."}, "notes": ["Our DFT code calculated the response to a field and the vibrations at Γ by perturbation theory in r²SCAN, for the relaxed crystal."], "structure": {"cell": {"a": 4.352, "c": 6.659}, "sites": [["B", "2a", 0, 0, 0], ["P", "2c", 0, 0.5, 0.25], ["O", "8g", 0.1387, 0.2414, 0.1231]], "relaxed_in": "r²SCAN", "starting_structure": "a measured one from the Crystallography Open Database"}, "values": {"electronic_permittivity": 2.53, "static_permittivity": 4.8, "refractive_index": 1.59, "birefringence": 0.006, "lowest_optical_vibration_at_Γ_in_cm⁻¹": 239, "highest_vibration_at_Γ_without_the_longitudinal_shift_in_cm⁻¹": 1128, "highest_vibration_at_Γ_with_the_longitudinal_shift_in_cm⁻¹": 1273}, "notes_on_the_results": {"notes": ["Electronic permittivity ε∞, with the ions held: 2.52 in the plane of a and b and 2.54 along c, with a mean of 2.53. Well below the gap and above the vibrations, the mean gives a refractive index of 1.590, and the birefringence is 0.006, with the higher index for a field along c.", "Born charges in e, as means over directions: B +2.78, P +3.76, O −1.64 (principal values −2.85, −1.09 and −0.97).", "Static permittivity, with the ions free and the cell held: 4.61 in the plane of a and b and 5.09 along c, with a mean of 4.77. Of the 2.24 that the ions add to the mean, 0.47 comes from the vibration at 926 cm⁻¹ (kinetic energy 75% B and 17% O), 0.43 from that at 617 cm⁻¹ (56% O, 30% P and 14% B) and 0.41 from that at 1074 cm⁻¹ (68% O and 32% P). The lowest vibration that adds 0.1 or more is at 538 cm⁻¹ (68% O and 28% P), and adds 0.36. The polar vibrations' mean frequency, weighted by what each adds and taken over inverse squares, is 747 cm⁻¹. That leaves out those under 538 cm⁻¹, which together add only 0.08.", "Optical vibrations at Γ, without the longitudinal shift, in cm⁻¹: 239* (×2), 458, 483, 538*, 601*, 617* (×2), 913*, 926* (×2), 1052*, 1074* (×2), 1128. Those marked * are infrared-active. The lowest one's kinetic energy is 98% O, and the highest one's 100% O. With the field that a long polar wave brings, the highest frequency in any direction is 1273 cm⁻¹, and that vibration's kinetic energy is 56% O, 25% P and 19% B."]}, "run_times": {"this_calculation": ["Our DFT code, r²SCAN DFPT Γ-point phonons, permittivity and Born charges with their ground state (6 atoms, 144 k-points): 58 s on 4 vCPUs (AMD EPYC)."]}}